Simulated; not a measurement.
{"formula": "Mg30CrSnO32", "space_group": "P4/mmm", "property": "relaxed structure and formation energy", "method": {"name": "r²SCAN+U (U = 1 eV on Cr)", "program": "dft", "known_error": "On oxides and halides with a U in our tests, it missed measured formation enthalpies by 0.03 eV per atom and volumes by 1% on average. Its competing phases and elements may have used any of our builds. Put on one zero, their energies agreed within 0.13 meV per atom in nine of ten, but about one magnetic run in fifty ended in another state."}, "notes": ["A learned potential took the relaxation's first steps, and DFT finished it. No distortion of lower symmetry was looked for, except any that an order of spins or orbitals brings, so the crystal may be unstable against one.", "The values with spin–orbit coupling rest on a further run, with no atom moved and the spins started along c. All the others leave it out.", "The hull is built from a list of measured and predicted phases of these elements, in the same method. Most of those were relaxed by a learned potential and then loosely by DFT, which in a few left the potential's cell as it was.", "The energies of the metals with a U, and of O₂, F₂ and Cl₂, each have a shift that is fitted to measured formation enthalpies.", "A label such as Mg1 counts that element's sites, in the structure's order.", "The formation energy is relative to hcp Mg, Cr's fitted energy, grey Sn and O₂'s fitted energy.", "In our tests on oxides, the gap in r²SCAN with a U missed measured ones by 0.5 eV on average, and was about as often too wide as too narrow.", "r²SCAN+U can choose the wrong magnetic order, or give one to a crystal that really has none."], "caution": "Some of these results are doubtful; see the notes after them.", "values": {"formation_energy_eV_per_atom": -2.888, "energy_above_hull_meV_per_atom": 87, "band_gap_eV": 1.43, "density_g_per_cm3": 3.81, "volume_Å3_per_atom": 9.63, "magnetic_order": "antiferromagnetic", "kind_of_order_is_decided_in_this_method": true, "net_moment_μB_per_formula_unit": 0.0, "formation_energy_with_spin_orbit_eV_per_atom": -2.888, "band_gap_with_spin_orbit_eV": 1.43, "dimensions_of_bonding": 3, "is_polar": false, "nearest_neighbours_Å": {"Cr–O": 1.96, "Mg–O": 1.96, "Sn–O": 2.28}, "neighbours": {"Mg1, Mg2 and Mg4": "6 O at 2.03 to 2.15 Å [MgO₆ octahedron]", "Mg3": "6 O (2 at 1.96, 2 at 2.14 and 2 at 2.16 Å) [MgO₆ octahedron, uneven bonds]", "Mg5, Mg6, Mg7 and Mg8": "6 O at 2.08 to 2.19 Å [MgO₆ octahedron, angles 86 to 97°]", "Cr": "6 O (2 at 1.96 and 4 at 2.23 Å, the nearest two 180° apart) [CrO₆ octahedron, uneven bonds]", "Sn": "6 O (2 at 2.28 and 4 at 2.30 Å) [SnO₆ octahedron]", "O1, O3, O4, O5 and O8": "6 Mg at 2.08 to 2.16 Å", "O2": "1 Cr at 1.96 Å, 4 Mg at 2.19 Å and 1 Sn at 2.28 Å", "O6": "5 Mg (1 at 2.03, 2 at 2.08 and 2 at 2.14 Å) and 1 Cr at 2.23 Å", "O7": "5 Mg (1 at 1.96, 2 at 2.16 and 2 at 2.17 Å) and 1 Sn at 2.30 Å"}, "shortest_distances_of_other_pairs_Å": {"Mg–Mg": 2.94, "Mg–Cr": 3.02, "Mg–Sn": 3.07}, "lowest_mixture_of_other_formulas": [{"formula": "MgO", "space_group": "Fm-3m", "share_of_atoms": 0.906, "formation_energy_eV_per_atom": -3.047, "structure_is_from": "the Materials Project"}, {"formula": "MgCr2O4", "space_group": "Fd-3m", "share_of_atoms": 0.055, "formation_energy_eV_per_atom": -2.621, "structure_is_from": "the Materials Project"}, {"formula": "Mg2SnO4", "space_group": "P4_122", "share_of_atoms": 0.027, "formation_energy_eV_per_atom": -2.595, "structure_is_from": "Alexandria"}, {"formula": "Sn", "share_of_atoms": 0.012}], "energy_above_that_mixture_meV_per_atom": 87}, "structure": {"cell": {"a": 8.522, "c": 8.483}, "sites": [["Mg", "1a", 0, 0, 0], ["Mg", "1b", 0, 0, 0.5], ["Mg", "2e", 0, 0.5, 0.5], ["Mg", "2f", 0, 0.5, 0], ["Mg", "4j", 0.2491, 0.2491, 0], ["Mg", "4k", 0.2455, 0.2455, 0.5], ["Mg", "8s", 0.2493, 0, 0.2494], ["Mg", "8t", 0.2439, 0.5, 0.2457], ["Cr", "1c", 0.5, 0.5, 0], ["Sn", "1d", 0.5, 0.5, 0.5], ["O", "2g", 0, 0, 0.2495], ["O", "2h", 0.5, 0.5, 0.2316], ["O", "4i", 0, 0.5, 0.2481], ["O", "4l", 0.2479, 0, 0], ["O", "4m", 0.2465, 0, 0.5], ["O", "4n", 0.2386, 0.5, 0], ["O", "4o", 0.2296, 0.5, 0.5], ["O", "8r", 0.2505, 0.2505, 0.2502]], "relaxed_in": "r²SCAN+U (U = 1 eV on Cr)", "before_relaxation": {"source": "a calculated one from the Materials Project", "space_group": "P4/mmm", "cell": {"a": 8.625, "c": 8.599}, "sites": [["Mg", "1a", 0, 0, 0], ["Mg", "1b", 0, 0, 0.5], ["Mg", "2e", 0, 0.5, 0.5], ["Mg", "2f", 0, 0.5, 0], ["Mg", "4j", 0.2494, 0.2494, 0], ["Mg", "4k", 0.2456, 0.2456, 0.5], ["Mg", "8s", 0.2496, 0, 0.2493], ["Mg", "8t", 0.2441, 0.5, 0.2458], ["Cr", "1c", 0.5, 0.5, 0], ["Sn", "1d", 0.5, 0.5, 0.5], ["O", "2g", 0, 0, 0.2497], ["O", "2h", 0.5, 0.5, 0.2331], ["O", "4i", 0, 0.5, 0.248], ["O", "4l", 0.2486, 0, 0], ["O", "4m", 0.2469, 0, 0.5], ["O", "4n", 0.2391, 0.5, 0], ["O", "4o", 0.2303, 0.5, 0.5], ["O", "8r", 0.2509, 0.2509, 0.2504]]}}, "notes_on_the_results": {"notes": ["Through its 6 O, each Mg shares edges with 10 to 12 Mg, 0 to 1 Cr and 0 to 1 Sn, and corners with 4 to 6 Mg (Mg–O–Mg 173 to 180°), 0 to 2 Cr and 0 to 2 Sn. Through its 6 O, Cr shares edges with 12 Mg, and corners with 4 Mg and 2 Sn. Through its 6 O, Sn shares edges with 12 Mg, and corners with 4 Mg and 2 Cr.", "No other structure of this formula was found to lie lower.", "Occupations of the d shells' natural orbitals, out of 1 for each spin, with U = 1 eV on Cr: Cr, majority 1.00, 0.99 × 3, 0.27 and minority 0.18, 0.10, 0.07 × 2, 0.05.", "The electrons with a U may settle in several states, and this is the lowest that a search found in this cell.", "Whether the band gap is direct is left open, since the calculated cell, of 128 atoms, is nearly 64 copies of a smaller one, whose bands it folds together."]}, "run_times": {"relaxation_and_ground_state": ["The learned potential PET-OMat, first guess at the structure, which DFT may not use (64 atoms): 7 s on 4 vCPUs (AMD EPYC).", "r²SCAN+U single point, 14 runs (spin-polarised): from 11 s (64 atoms, 3×3×3 k-mesh, light settings) to 70 s (128 atoms, 36 k-points) on 16 vCPUs (Intel Xeon), summing to 6.5 min.", "r²SCAN+U search for the lowest filling of the orbitals (64 atoms, 4 k-points, spin-polarised, light settings): 49 s on 4 vCPUs (Intel Xeon).", "r²SCAN+U search for the lowest filling of the orbitals (128 atoms, 4 k-points, spin-polarised, light settings): 29 s on 16 vCPUs (AMD EPYC).", "r²SCAN+U relaxation (64 atoms, 3×3×3 k-mesh, spin-polarised, 5 steps): 32 s on 16 vCPUs (Intel Xeon).", "r²SCAN+U single point with band energies, 4 runs (128 atoms, spin-polarised): from 63 s (8 k-points, bands at 12 k-points) to 3.1 min (36 k-points, bands at 47 k-points) on 16 vCPUs (Intel Xeon), summing to 7.3 min.", "r²SCAN+U+SOC single point with band energies (128 atoms, 8 k-points, bands at 12 k-points): 6.2 min on 16 vCPUs (Intel Xeon).", "Together these used 5.7 vCPU-hours."]}}